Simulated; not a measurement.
{"property": "formation energy and charge levels of a defect in a 2D semiconductor or insulator", "host": "monolayer ZrSe₂ (1T)", "formula": "ZrSe2", "defect": "Al on a site of Zr", "symbol": "Al_Zr", "series": ["Atoms on a site of Zr, in monolayer ZrSe₂, with what is put in changing", "Monolayers with Al on the site of a cation, with the host changing"], "method": "Plane-wave PAW DFT in our DFT code, on a free-standing monolayer that repeats only in its plane, with no symmetry and no vibrations. r²SCAN+rVV10 made 69 rough relaxations in a cell of 36 sites at one k-point, from different sites, remade bonds, random moves and net spins, and from the lowest neutral shapes among 120 relaxations in a learned potential. The search had no starts from the learned potential PET-MAD. In 3,051 other cases its starts gave a neutral form over 0.1 eV (4% of a typical gap) below the other first starts' in 1.0%, and such a form of another defect in 2.4%. That test covered only neutral states. r²SCAN+rVV10 relaxed the lowest few at each charge in the main cell of 108 sites at Γ, and HSE06, which has no dispersion here, relaxed the lowest few of those, and each charge's shape at the next. r²SCAN+rVV10 also tried HSE06's lowest. rev-vdW-DF2 relaxed only r²SCAN+rVV10's lowest, or failing that HSE06's. Each of these three functionals has its own lattice, which is held. Forces were brought under 0.025 eV/Å. The charges from −2 to +2 were tried. The screened hybrid is a single point on HSE06's structure. It is r²SCAN with a share of exact exchange that follows the sheet's calculated screening, from 7% at short range to 100% at long range. Spin–orbit coupling is only in the values that name it, which are single points with any moment along the normal. Each listed charge's lowest state in the main cell was tested by our DFT code's search for lower electronic states. A charged cell is corrected to a lone defect by our own form of the dielectric-slab correction (after Komsa and others, Phys. Rev. X 4, 031044), with r²SCAN+rVV10's static polarisabilities and the far atoms' potentials.", "lab_check_and_known_error": "This kind missed its lab check for levels, sites and ionisation energies, and passed it for the type of doping. The levels were measured by tunnelling in Mo and W dichalcogenides on substrates, while these sheets are free, and are themselves uncertain by 0.1 to 0.35 eV. With spin–orbit shifts added, HSE06's one-electron levels missed 21 measured depths by 0.30 eV on average (14% of the gap, against a mark of 10%), mostly by being shallower, and ordered 87% of clearly different pairs rightly. Its charge transition levels missed 12 by 0.29 eV (15%), the screened hybrid's by 0.27 (14%), and both ordered only 55% rightly. HSE06 had the measured type of doping in 24 of 26 cases, and the site, shape or spin in 10 of 14, some of them measured on thicker crystals, and two hosts' ionisation energies missed by 3% on average. Before doubtful measurements were set aside those were 25 of 29, 10 of 15 and, for three hosts, 6%. No formation energy was checked against a measurement. In r²SCAN+rVV10, and mostly in Mo and W dichalcogenides, a cell about twice as large moved formation energies and levels by 0.02 eV on average (under 1% of the mean energy or gap), though a shallow carrier's can move by 0.2. In that functional VASP repeated 49 formation energies to 0.02 eV on average (0.7% of their mean size), and 99 levels to under 0.01 eV (0.3% of the gap). In 59 cases from across this kind, a search with three times the starts found an HSE06 state that was over 0.1 eV lower (4% of a typical gap) at 10 of 195 charges, by up to 0.85 eV, though at none in a Mo or W dichalcogenide.", "definitions": "A defect counts as named while its guests stay near their sites and no other atom leaves its own by most of a bond. Other defects of the same atoms, such as swaps, weren't searched in full. Charge transition levels are thermodynamic, between the lowest shapes and spins found at each charge, and include the weakly screened energy of charging a sheet in vacuum. Of the band gaps, only the screened hybrid's and G₀W₀'s have that energy too, so a level just beyond another method's edge (a negative depth) can be inside a free sheet's gap. The screened hybrid's depths can be a few tenths of an eV too large, as its gap is mostly wider than G₀W₀'s and lacks spin–orbit coupling. A substrate or a dielectric would narrow the gap, and make donors and acceptors shallower. A carrier spreads over the cell if its mean weight on the outer half of the atoms is over 60% of that on all. A charge that is only such a carrier isn't counted, and a method that doesn't hold a charge has no value for its levels. A defect that is positive at mid-gap acts as a donor, and one that is negative as an acceptor, while a neutral one may still be a deep trap. There two charges are given where a level lies within 0.1 eV, and a neutral defect's spread carrier counts as given up. The screening length is 2π times the in-plane polarisability. One-electron levels are Kohn–Sham eigenvalues above that method's valence band, aligned by the far atoms with no charge correction. They're among the ten bands on either side of the last filled one, less those that spread over the cell. Without spin or spin–orbit coupling each holds two electrons. HSE06's solid reservoirs have r²SCAN+rVV10's cells, which are scaled to its own minimum unless they hold layers, chains or molecules. In a limit that is rich in one of the host's elements, the monolayer sets the other's, and no further compound is considered. A method in which the monolayer is unstable against its elements has no such limits. Heights count from the bent sheet, and nearest atoms are in Å from the defect's middle, with z along the normal. Moments are Hirshfeld's. A small v is a vacancy.", "notes": ["At the charge +2, r²SCAN+rVV10 didn't hold a further hole at the defect.", "At the charge -2, r²SCAN+rVV10 didn't hold a further electron at the defect.", "In HSE06 the charge +1 is stable over less than 0.15 eV, which is within the method's error."], "host_values": {"lattice_constants_Å": {"HSE06": [3.792], "r²SCAN+rVV10": [3.793], "rev-vdW-DF2": [3.777]}, "bonds_in_HSE06_Å": {"Zr–Se": [2.69]}, "band_gap_eV": {"HSE06": 1.21, "screened hybrid": 1.82, "r²SCAN+rVV10": 0.84, "rev-vdW-DF2": 0.46, "r²SCAN+rVV10 with spin–orbit coupling": 0.69, "G₀W₀ from r²SCAN, on HSE06's structure": 1.74}, "valence_band_from_the_vacuum_eV": {"HSE06": -6.18, "screened hybrid": -6.5, "r²SCAN+rVV10": -5.99, "rev-vdW-DF2": -5.76, "r²SCAN+rVV10 with spin–orbit coupling": -5.83}, "static_screening_length_in_r²SCAN+rVV10_Å": 169.1, "carriers_trapped_by_the_perfect_sheet": {"about": "In the same cells and methods, the sheet with no defect was searched for a pair of holes or of electrons that traps itself, from joined atoms and broken bonds, and in HSE06 for a single carrier, from a few distortions. A positive depth means that they are lower trapped than in the band, and a negative one that the state is metastable. No barrier to trapping was calculated, and none of this was checked against a measurement.", "states": [{"carriers": "two holes", "structure_in_HSE06": "Of the host's atoms, these have drawn together: Se–Se from 3.79 to 2.39 Å. Of the host's atoms, these have drawn apart: Se–Zr from 2.69 to 3.69 Å (×2). The sheet bends by 0.3 Å across the cell.", "transition": "(+2/0)", "above_the_valence_band_eV": {"HSE06": -0.48, "screened hybrid": -0.25, "r²SCAN+rVV10": -0.73}}]}, "formation_energy_eV_per_formula_unit": {"HSE06": -4.71, "r²SCAN+rVV10": -4.49, "rev-vdW-DF2": -3.9}}, "formation_energy_when_neutral_eV": {"caution": "Some of these results are doubtful; see the notes after them.", "from fcc Al and hcp Zr": {"HSE06": 3.29, "r²SCAN+rVV10": 3.1, "rev-vdW-DF2": 2.56}, "on the two limits": "They are lower bounds, since a guest's own compounds with the host's elements may form first, which can raise them by several eV.", "Zr-rich, with Al from fcc Al": {"HSE06": 3.29, "r²SCAN+rVV10": 3.1, "rev-vdW-DF2": 2.56}, "Se-rich, with Al from fcc Al": {"HSE06": -1.42, "r²SCAN+rVV10": -1.38, "rev-vdW-DF2": -1.34}, "notes_on_the_results": {"caution": ["A carrier spreads over the cell, so this value depends on the cell's size. In r²SCAN+rVV10 it moves by +0.26 eV from Γ to the zone's boundary."]}}, "charge_with_the_Fermi_level_at_mid_gap": {"HSE06": "-1", "screened hybrid": "-1", "r²SCAN+rVV10": "-1", "rev-vdW-DF2": "-1"}, "charges_stable_within_the_gap": {"HSE06": [1, 0, -1], "screened hybrid": [1, 0, -1]}, "charge_transition_levels": [{"transition": "(+1/0)", "caution": "Some of these results are doubtful; see the notes after them.", "from_the_vacuum_eV": {"HSE06": -6.11, "screened hybrid": -6.31, "r²SCAN+rVV10": -6.44, "rev-vdW-DF2": -6.45, "r²SCAN+rVV10 with spin–orbit coupling": -6.58}, "above_the_valence_band_eV": {"HSE06": 0.07, "screened hybrid": 0.19, "r²SCAN+rVV10": -0.45, "rev-vdW-DF2": -0.69, "r²SCAN+rVV10 with spin–orbit coupling": -0.75}, "below_the_conduction_band_eV": {"HSE06": 1.13, "screened hybrid": 1.63, "r²SCAN+rVV10": 1.29, "rev-vdW-DF2": 1.14, "r²SCAN+rVV10 with spin–orbit coupling": 1.44}, "notes_on_the_results": {"caution": ["A carrier spreads over the cell at one of the two charges, so this value depends on the cell's size. In r²SCAN+rVV10 it moves by +0.10 eV from Γ to the zone's boundary."]}}, {"transition": "(0/-1)", "caution": "Some of these results are doubtful; see the notes after them.", "from_the_vacuum_eV": {"HSE06": -5.99, "screened hybrid": -6.0, "r²SCAN+rVV10": -5.83, "rev-vdW-DF2": -5.61, "r²SCAN+rVV10 with spin–orbit coupling": -5.68}, "above_the_valence_band_eV": {"HSE06": 0.18, "screened hybrid": 0.5, "r²SCAN+rVV10": 0.16, "rev-vdW-DF2": 0.15, "r²SCAN+rVV10 with spin–orbit coupling": 0.15}, "below_the_conduction_band_eV": {"HSE06": 1.02, "screened hybrid": 1.32, "r²SCAN+rVV10": 0.68, "rev-vdW-DF2": 0.3, "r²SCAN+rVV10 with spin–orbit coupling": 0.54}, "notes_on_the_results": {"caution": ["A carrier spreads over the cell, so this is a shallow, band-like level whose depth is mostly set by the cell's size, above all in the screened hybrid. In r²SCAN+rVV10 it moves by -0.22 eV from Γ to the zone's boundary."]}}], "agreement_of_the_methods": "HSE06, r²SCAN+rVV10 and rev-vdW-DF2 agree on the sign of the formation energy from the elements, and span 0.73 eV, or 22% of the largest. HSE06, screened hybrid, r²SCAN+rVV10 and rev-vdW-DF2 agree on its charge at mid-gap. From the vacuum, the 4 functionals' (+1/0) levels span 0.34 eV, or 28% of HSE06's gap. From the vacuum, the 4 functionals' (0/-1) levels span 0.39 eV, or 32% of HSE06's gap.", "states": [{"charge": 1, "method": "HSE06", "net_spin_μB": 0, "structure": "One Al lies 0.23 Å along the normal and 0.40 Å sideways from a site of Zr, with 5 Se at 2.41, 2.50 (×2) and 2.58 (×2) Å and 2 Zr at 3.46 Å. From it, that site's other neighbours are 1 Se at 3.91 Å. Of the host's atoms, these have drawn together: Se–Se from 3.79 to 2.38 Å. Of the host's atoms, these have drawn apart: Se–Zr from 2.69 to 3.63 Å. The sheet bends by 0.2 Å across the cell.", "Bader_charges_e": ["Al +2.22"], "one_electron_levels_in_the_gap_eV": {"HSE06": [], "r²SCAN+rVV10 with spin–orbit coupling": []}, "charge_correction_eV": 0.39, "nearest_atoms": ["Al 0.00 0.00 -0.26", "Se 1.72 0.95 -1.67", "Se -0.41 -2.21 -1.34", "Se -0.37 1.83 1.39", "Se 1.45 -1.17 1.52", "Se -2.05 0.82 -1.61", "Se -3.06 -1.46 1.69", "Zr 3.42 -0.21 0.08", "Zr 1.55 3.08 0.01", "Zr 1.53 -3.46 0.11", "Zr -4.12 -0.14 -0.41", "Zr -2.24 3.09 -0.13", "Zr -2.28 -3.58 -0.08"], "next_states_found": [{"higher_by_eV": {"HSE06": 0.04}, "net_spin_μB": 0, "structure": "One Al lies 0.55 Å sideways from a site of Zr, with 6 Se at 2.41 (×2), 2.62 (×2) and 2.67 (×2) Å and 3 Zr at 3.34 and 3.53 (×2) Å. Of the host's atoms, these have drawn together: Se–Se from 3.82 to 2.46 Å. The sheet bends by 0.2 Å across the cell."}]}, {"charge": 0, "method": "HSE06", "net_spin_μB": 1, "structure": "One Al lies on a site of Zr, with 6 Se at 2.60 (×5) and 2.61 Å.", "Bader_charges_e": ["Al +2.23"], "holes_spread_over_the_cell": 1, "one_electron_levels_in_the_gap_eV": {"HSE06": [], "r²SCAN+rVV10 with spin–orbit coupling": []}, "nearest_atoms": ["Al 0.00 0.00 0.00", "Se 0.00 -2.10 -1.52", "Se 0.00 2.11 1.52", "Se 1.82 1.06 -1.52", "Se -1.83 -1.05 1.53", "Se -1.83 1.06 -1.52", "Se 1.82 -1.05 1.53", "Zr 3.73 0.00 0.00", "Zr 1.86 -3.23 0.01", "Zr 1.86 3.23 0.00", "Zr -1.87 -3.23 0.01", "Zr -3.73 0.00 0.00", "Zr -1.87 3.23 0.00"], "next_states_found": [{"higher_by_eV": {"HSE06": 0.99}, "net_spin_μB": 1, "structure": "One Al lies 0.23 Å along the normal and 0.40 Å sideways from a site of Zr, with 5 Se at 2.41, 2.50 (×2), 2.57 and 2.59 Å and 2 Zr at 3.46 Å. From it, that site's other neighbours are 1 Se at 3.92 Å. Of the host's atoms, these have drawn together: Se–Se from 3.79 to 2.38 Å. Of the host's atoms, these have drawn apart: Se–Zr from 2.69 to 3.62 Å. The sheet bends by 0.2 Å across the cell."}]}, {"charge": -1, "method": "HSE06", "net_spin_μB": 0, "structure": "One Al lies on a site of Zr, with 6 Se at 2.60 Å.", "Bader_charges_e": ["Al +2.23"], "one_electron_levels_in_the_gap_eV": {"HSE06": [], "r²SCAN+rVV10 with spin–orbit coupling": []}, "charge_correction_eV": 0.43, "nearest_atoms": ["Al 0.00 0.00 0.00", "Se 0.00 -2.11 -1.52", "Se 1.82 1.05 -1.52", "Se 1.83 -1.05 1.52", "Se -1.83 1.05 -1.52", "Se 0.00 2.11 1.52", "Se -1.83 -1.05 1.52", "Zr 1.86 -3.23 0.00", "Zr -1.87 3.23 0.00", "Zr 3.73 0.00 0.00", "Zr 1.86 3.23 0.00", "Zr -1.87 -3.23 0.01", "Zr -3.73 0.00 0.00"]}], "lowest_neutral_shapes_of_the_search": [{"method": "r²SCAN+rVV10, roughly, in the small cell", "above_the_lowest_eV": 0.0, "net_spin_μB": 1, "structure": "One Al lies on a site of Zr, with 6 Se at 2.60 (×4) and 2.62 (×2) Å."}, {"method": "r²SCAN+rVV10, roughly, in the small cell", "above_the_lowest_eV": 0.01, "net_spin_μB": 1, "structure": "One Al lies 0.24 Å sideways from a site of Zr, with 6 Se at 2.50 (×2), 2.60 (×2) and 2.65 (×2) Å and 1 Zr at 3.54 Å. Around a taken site of Zr, Se–Se has closed from 3.82 to 3.28 Å."}], "run_times": ["r²SCAN+rVV10 single point in our DFT code (36 atoms): 15 s on 4 vCPUs (AMD EPYC).", "r²SCAN+rVV10 rough relaxations of the search, up to eight in turn, in our DFT code, 16 runs (36 atoms): 22 to 748 s each on 4 vCPUs (AMD EPYC 9755).", "relaxations with a learned potential, and not DFT (36 atoms): 3 s on one shared H100.", "r²SCAN+rVV10 single point in our DFT code, 5 runs (108 atoms): 42 to 291 s each on 16 vCPUs (AMD EPYC, AMD EPYC 9755).", "r²SCAN+rVV10 relaxation in our DFT code, 10 runs (108 atoms): 169 to 687 s each on 16 vCPUs (AMD EPYC 9755, Intel Xeon 6975P-C).", "HSE06 single point in our DFT code (108 atoms): 16 s on one H200.", "HSE06 relaxation in our DFT code, 8 runs (108 atoms): 15 to 32 s each on one H100.", "HSE06 search for a lower electronic state in our DFT code, 4 runs (108 atoms): 53 to 83 s each on one H100.", "r²SCAN+rVV10 search for a lower electronic state in our DFT code, 4 runs (108 atoms): 360 to 1,078 s each on 16 vCPUs (AMD EPYC 9755, Intel Xeon 6975P-C).", "screened hybrid single point in our DFT code (108 atoms): 32 s on one H200.", "screened hybrid single point with a search for a lower electronic state in our DFT code, 3 runs (108 atoms): 50 to 246 s each on one H100.", "rev-vdW-DF2 single point in our DFT code (108 atoms): 57 s on 16 vCPUs (AMD EPYC).", "rev-vdW-DF2 relaxation with a search for a lower electronic state in our DFT code, 3 runs (108 atoms): 126 to 505 s each on 16 vCPUs (AMD EPYC 9755).", "r²SCAN+rVV10 spin–orbit single point in our DFT code (108 atoms): 15 s on one H200.", "r²SCAN+rVV10 spin–orbit single point with a search for a lower electronic state in our DFT code, 3 runs (108 atoms): 23 to 64 s each on one H100."]}